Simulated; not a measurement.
{"formula": "AgBr", "space_group": "Fm-3m", "property": "sound speeds, the Debye temperature, and rough estimates of the thermal conductivity", "method": {"name": "Christoffel's equation for sound, starting from the crystal as relaxed in OFR2", "program": "VASP 6.6.1", "run_in": "OFR2", "by_quantity": ["Debye temperature, longitudinal speed of sound, transverse speed of sound: OFR2, from the elastic constants"], "in_general": "The elastic constants, from strained cells in the ground state's own method, give the speeds and the Debye temperature. Cahill's model gives the conductivity of a glass, and Slack's formula a rough one for the crystal, with no scattering calculated and the anharmonicity guessed from Poisson's ratio. In our test on 51 measured crystals, with r²SCAN's elastic constants, Slack's was typically off by a factor of 2.6, either way. The ground state's own program gives the stresses. Our own scripts fit the elastic constants to them, and apply the published formulas."}, "structure": {"cell": {"a": 5.698}, "sites": [["Ag", "4a", 0, 0, 0], ["Br", "4b", 0.5, 0.5, 0.5]], "relaxed_in": "OFR2", "starting_structure": "a measured one from the Crystallography Open Database"}, "values": {"longitudinal_sound_speed_of_a_polycrystal_in_km/s": 3.06, "shear_sound_speed_of_a_polycrystal_in_km/s": 1.22, "Debye_mean_of_the_sound_speeds_in_km/s": 1.35, "highest_sound_speed_in_any_direction_in_km/s": 3.31, "lowest_sound_speed_in_any_direction_in_km/s": 0.98, "acoustic_impedance_of_a_polycrystal_in_MRayl": 20.6, "Debye_temperature_from_the_elastic_constants_in_K": 141, "least_lattice_thermal_conductivity_at_300_K_by_Cahill's_model_in_W/(m_K)": 0.37, "lattice_thermal_conductivity_at_300_K_by_Slack's_formula_in_W/(m_K)": 0.6}, "notes_on_the_results": {"notes": ["Sound, from the elastic constants by VASP's OFR2: in a polycrystal 3.06 km/s lengthwise and 1.22 in shear, from a bulk modulus of 49.7 GPa, a shear modulus of 10.0 GPa and a density of 6.74 g/cm³. Its acoustic impedance is 20.6 MRayl.", "The three waves' speeds in km/s are 3.31, 0.98 and 0.98 along a. Over all directions they range from 0.98 to 3.31.", "Debye temperature: 141 K, from a mean speed of 1.35 km/s, which is over the single crystal's directions and weights the slowest waves most.", "Cahill's model gives 0.37 W/(m K) at 300 K for the conductivity that its lattice would have as a glass, which is roughly the least that it could have.", "Slack's formula gives 0.63 W/(m K) at 300 K, for 2 atoms in the primitive cell and a Grüneisen parameter of 2.69, which is only guessed from Poisson's ratio, 0.41. No scattering of phonons was calculated."]}, "run_times": {"this_calculation": ["The learned potential PET-OMat, finite-difference Hessian to precondition DFT's relaxation, 2 runs (2 atoms): 1 s each on 4 vCPUs (AMD EPYC).", "VASP, OFR2 relaxation in a fixed cell for the elastic constants, 2 runs (2 atoms, 10×10×10 k-mesh, 1 step): 35 to 37 s each on 16 vCPUs (AMD EPYC).", "Together these used 19 vCPU-minutes."]}}